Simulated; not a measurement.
{"formula": "CaTa2Al4", "space_group": "I4/mmm", "property": "electric field gradients and quadrupole couplings", "method": {"name": "r²SCAN", "program": "dft", "known_error": "In our tests on 74 crystals, 83 quadrupole couplings of various elements lay typically 10% from the measured ones, and within 25% four times in five, though small ones can be far off."}, "notes": ["The gradients are for atoms at rest. Vzz is the tensor's principal value of largest size. A coupling is the size of eQVzz/h, for the isotope's tabulated quadrupole moment Q (Stone, IAEA, INDC(NDS)-0833, 2021).", "Spin–orbit coupling is left out, which can move the gradients at and beside Ta. In our tests it moved some heavy elements' by next to nothing, and Bi's in Bi₂Se₃ by over half."], "caution": "Some of these results are doubtful; see the notes after them.", "values": {"sites": {"Ca": {"Vzz_1e21_V_per_m2": 1.4, "asymmetry": 0.0, "isotope": "43Ca", "quadrupole_coupling_size_MHz": 1.38, "highest_NQR_line_MHz": 0.296}, "Ta": {"Vzz_1e21_V_per_m2": -25.9, "asymmetry": 0.0, "isotope": "181Ta", "quadrupole_coupling_size_MHz": 1985, "highest_NQR_line_MHz": 425}, "Al": {"Vzz_1e21_V_per_m2": -3.42, "asymmetry": 0.58, "Vzz_axis": "at right angles to c", "isotope": "27Al", "quadrupole_coupling_size_MHz": 12.1, "highest_NQR_line_MHz": 3.44}}}, "structure": {"cell": {"a": 6.936, "c": 5.44}, "sites": [["Ca", "2a", 0, 0, 0], ["Ta", "4d", 0, 0.5, 0.25], ["Al", "8h", 0.301, 0.301, 0]], "relaxed_in": "r²SCAN", "starting_structure": "a calculated one from the Alexandria database"}, "ground_state": {"method": "r²SCAN", "program": "dft", "energy_above_hull_meV_per_atom": 69, "magnetic_order": "none"}, "notes_on_the_results": {"notes": ["By Löwdin's projections, Al's p orbital along the axis of Vzz holds 0.90 electrons, and the two across it 0.72 each on average. These counts move charge from anions to cations, so they compare only between sites with like neighbours, and to about 0.03 electron. In our tests an imbalance of under 0.2 electron followed the gradient poorly.", "At Ca and Ta, a coarser mesh of k-points may change the gradient by up to a quarter, or by 0.04 × 10²¹ V/m² where it is small."]}, "run_times": {"this_property": ["r²SCAN single point with electric field gradients (7 atoms, 2,880 k-points): 7 s on 16 vCPUs (AMD EPYC).", "r²SCAN single point with electric field gradients (7 atoms, 1,536 k-points): 7 s on 4 vCPUs (AMD EPYC).", "r²SCAN single point (7 atoms, 9×9×9 k-mesh): 8 s on 4 vCPUs (AMD EPYC).", "Together these used 2.9 vCPU-minutes."]}}